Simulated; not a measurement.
{"formula": "Li2LaTa2O7", "space_group": "I4/mmm", "property": "optical response and colour of a metal", "method": {"name": "r²SCAN", "program": "dft", "known_error": "In our tests on 21 metals, its reflectance near 633 nm missed the measured one by 4 percentage points in the median, but by 19 to 28 in copper, TiN and AuAl₂, and in an earlier test by 38 in VN."}, "notes": ["The spectrum is that of independent particles, without local fields or spin–orbit coupling. The free electrons' damping isn't calculated, but taken as 0.1 eV. The transitions between bands are smeared by 0.1 eV, and their lifetimes, which would smooth peaks and dips, are left out.", "A reflectance is a flat surface's at normal incidence, and the colour is that of its mirror reflection in daylight. They and ε are means over polarisations. The film is free-standing and has that mean ε, and the sunlight is AM1.5G. The sphere is far smaller than the wavelength, and a value for a range is a mean over photon energy. The dip is the lowest clear local minimum from 390 to 750 nm, and its place is only rough.", "r²SCAN misplaces the f levels of La, so the transitions from or to them are unreliable.", "The lowest plasmon is taken as the first energy at which ε₁ rises through zero with an ε₂ under 2, or under 5 if that zero is sharp. The strongest peak of energy loss can lie far higher."], "structure": {"cell": {"a": 3.97, "c": 18.243}, "sites": [["Li", "4d", 0, 0.5, 0.25], ["La", "2a", 0, 0, 0], ["Ta", "4e", 0, 0, 0.3854], ["O", "2b", 0, 0, 0.5], ["O", "4e", 0, 0, 0.2824], ["O", "8g", 0, 0.5, 0.0985]], "relaxed_in": "r²SCAN", "starting_structure": "a calculated one from the Materials Project"}, "values": {"unscreened_plasma_energy_of_free_electrons_eV": 2.61, "least_unscreened_plasma_energy_over_polarisations_eV": 0.13, "polarisation_of_plasmon_and_onset": "across c", "lowest_plasmon_eV": 1.93, "interband_onset_eV": 0.5, "width_of_clear_window_above_plasmon_eV": 3.31, "reflectance_percent": {"450 nm": 7, "550 nm": 7, "633 nm": 13, "650 nm": 19}, "permittivity_at_633_nm": {"ε1": 1.6, "ε2": 0.68}, "dip_in_reflectance": {"wavelength_nm": 480, "reflectance_percent": 5}, "interband_ε2": {"0.5 eV": 0.66, "0.75 eV": 6.4, "1 eV": 3.5, "1.25 eV": 2.6, "1.5 eV": 2.2, "2 eV": 0.53, "3 eV": 0.09, "5 eV": 0.2}, "colour_CIELAB": {"L*": 33, "a*": 8, "b*": 3, "C*": 8}, "sunlight_absorbed_by_an_opaque_piece_percent": 72, "daylight_through_a_10_nm_film_percent": 92, "width_of_hyperbolic_range_eV": 0.38, "absorption_of_a_small_sphere_in_water_um2_per_um3": {"400 to 700 nm": 5.2, "700 to 1350 nm": 23}, "mean_interband_ε2_from_800_to_2500_nm": 3.4}, "ground_state": {"method": "r²SCAN", "program": "dft", "energy_above_hull_meV_per_atom": 53, "magnetic_order": "none"}, "notes_on_the_results": {"notes": ["The free electrons' plasma energy is 2.61 eV (3.2 across c and 0.1 along c). The plasmon is given for light polarised across c, where the crystal conducts best. With the transitions between bands, the lowest plasmon lies at 1.93 eV, where that polarisation's ε₁ rises through zero and ε₂, with the free electrons' part, is 0.81. By axis, the lowest plasmons are: 1.93 eV across c and none under 8 eV along c.", "Up to 8 eV, the mean ε₂ of the transitions between bands has local peaks of 6.7 at 0.8 eV, 1.1 at 2.4 eV, 0.37 at 3.9 eV and 6.8 at 6.9 eV. For light polarised across c, the ε₂ of the transitions between bands first reaches 1 at 0.50 eV. It stays under 1 from the plasmon up to 5.24 eV, which is a clear window of 3.31 eV.", "Between 0.5 and 5 eV, a small sphere of it in water absorbs with its most prominent peak at 1.56 eV, where its cross-section for each volume is 37 μm² per μm³ and ε is −2.2 + 2.4i for the polarisation that absorbs most. The sphere's plasmon needs ε₁ near −3.5 and a small ε₂.", "From 0.3 eV, the lowest energy that is looked at, to 0.68 eV the crystal is hyperbolic: ε₁ is negative for one polarisation and positive for another, and in both larger in size than ε₂. The loss matters least at 0.44 eV, where ε is −40 + 12i across c and 5.5 + 0.04i along c. Its upper end is set by the negative ε₁, and just beyond it ε is −10 + 10i across c. The next widest such range is from 0.86 to 1.20 eV.", "The remaining notes are on the crystal's structure and ground state.", "The ground state's Fermi level lies about 1.4 eV above a gap of about 3.1 eV, with 1 electron between them for every 12 atoms."]}, "run_times": {"this_property": ["r²SCAN single point with independent-particle optics (12 atoms, 512 k-points, 69 empty bands): 32 min on 4 vCPUs (AMD EPYC)."]}}